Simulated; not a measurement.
{"material": "NbSi₂ on AlGaAs₂(110)", "family": "semiconductors under one contact", "design": {"semiconductor": "AlGaAs2", "face": "(110)", "contact": "NbSi2"}, "name": "NbSi₂ on AlGaAs₂(110)", "semiconductor": "AlGaAs2", "semiconductor_face": "(110)", "contact": "NbSi2", "contact_structure": "CrSi₂ type", "contact_space_group": "P6_222", "spin": "none, so any magnetic order is left out", "terminating_element": null, "segregated_element": null, "method": "Periodic cells of alternating semiconductor and contact, each with two interfaces and its own orientation of the contact, which takes the strain. The learned potential PET-MAD chose each cell's endings and arrangement. Our DFT code then relaxed all but the semiconductor's middle in r²SCAN (PAW, 480 eV). A barrier joins r²SCAN's Fermi level to the bulk's HSE06 band edges through the electrostatic potential in that middle, with spin–orbit coupling in the valence edge. It and the interface energy are means of the cell's two interfaces. The interface energy is against the bulk semiconductor and the strained contact, whose strain energy is the learned potential's, at the chemical potentials given, which are in the middle of any range that is left free, and against the pure element for any added atoms. That with no reservoir has each cell at the potentials that favour it least, of those that the two crystals allow with the difference between the two mixed elements held as given. A relaxation has settled once its forces are under 0.12 eV/Å and the next step promises under 0.03 eV, or once they are under 0.35 eV/Å and two steps have gained under 0.03 eV.", "check_against_measurements": {"summary": "The calculated electron barriers were compared with 84 published values, for cleanly laid metals and a few silicides on 16 semiconductors, and their difference between two semiconductors under one contact was 0.42 eV off (root mean square), or 0.38 eV without two partly finished cases. Diamond, SiC, GaN and ZnO were then set aside, as their barriers had been 0.6 to 1.2 eV off in separate checks of changing the contact, and on the other eleven it was 0.30 eV off, against 0.58 eV for predicting none, with barriers that were 0.16 eV too low on average, and nearly 0.4 eV on ZnS, ZnTe and CdTe. The difference between two contacts on one III–V crystal was worse than predicting none, and so was that between two nitrides or other such compounds on Si or Ge. On Ge, counting a later comparison, six of the seven contacts that were calculated under 0.35 eV measure 0.49 to 0.60. The ordered alloys, InAs, GaSb, AlSb, AlP, BP, BAs, BeTe, CdSe, the polar faces of CdS, compound contacts on any of these but Si and Ge, hole barriers, interface energies and the effect of changing the face are unchecked.", "properties": {"electron barrier": {"bar": "missed, with an error in a change of 0.42 eV, against a bar of 0.40 and 1.50 for predicting no change, once two partly finished cases are counted", "least_change_taken_as_resolved": "0.45 eV"}}, "failed": {"a barrier's change between two contacts on one III–V crystal": "an error in a change of 0.22 eV, against a bar of 0.40 and 0.17 for predicting no change", "a barrier's change between two nitrides or other such compounds on Si or Ge": "an error in a change of 0.36 eV, against a bar of 0.40 and 0.26 for predicting no change"}}, "notes": ["with one cell, the barrier is that of the arrangement found, and another search could give a different one", "arsenic's chemical potential is against its layers as r²SCAN relaxed them, which lie much further apart than in grey arsenic", "every interface is clean and at 0 K; the search lets the outer 3 to 4 Å of each crystal mix, which for a reactive metal can take up most or all of the contact, as that may be only 11 Å thick", "the search is short and can miss the lowest arrangement, and the barriers have no image lowering or band bending", "the k-mesh is shifted to leave out the zone's centre, so states at a band's very edge aren't sampled; a negative barrier means that the Fermi level lies in the band, and its size is rough", "VASP supplied the band edges' small steps from the k-mesh to the true extrema, and the spin–orbit shift", "the two mixed elements' chemical potentials differ as the energies of formation of AlAs and GaAs do, or as nearly as the contact allows", "AlGaAs₂ is an ordered crystal, which stands for the alloy with equal parts", "a parent compound's calculated gap is 0.2 to 0.4 eV too narrow, so this crystal's is probably narrower than the real alloy's"], "electron_barrier_eV": 0.91, "hole_barrier_eV": 0.83, "hse06_band_gap_eV": 1.74, "interface_energy_J_per_m2": 1.39, "interface_energy_with_no_reservoir_J_per_m2": 1.67, "values_are": "means over the cells", "cells_without_a_result": 0, "barrier_standard_error_eV": 0.14, "barrier_standard_error_is": "from the 0.14 eV by which such a contact's cells usually scatter", "chemical_potentials_against_the_elements_eV": {"Al": -0.79, "Ga": -0.45, "As": -0.45, "Nb": -0.8, "Si": -0.4}, "cells": [{"contact_face": "(10-10)", "contact_strains_percent": [-0.4, -3.5], "area_angstrom2": 91.0, "formula": "Al28As61Ga32Nb33Si59", "electron_barrier_eV": 0.91, "hole_barrier_eV": 0.83, "interface_energy_J_per_m2": 1.39, "rough_electron_barriers_at_the_semiconductors_upper_and_lower_faces_from_the_field_in_its_middle_eV": [0.97, 0.85], "k_mesh": [4, 2, 1], "largest_force_eV_per_angstrom": 0.037, "relaxation_settled": true, "thickest_mixed_layer_angstrom": 0.6, "contact_atoms": 92, "contact_atoms_over_3.6_angstrom_from_the_semiconductors": 58, "structure_from_the_learned_potential": {"lattice_angstrom": [[8.029, 0.0, 0.0], [0.0, 11.333, 0.0], [1.451, -1.933, 44.902]], "species": ["Nb", "Nb", "Nb", "Si", "Si", "Si", "Si", "Si", "Si", "Si", "Si", "Si", "Nb", "Nb", "Nb", "Nb", "Nb", "Nb", "Si", "Si", "Ga", "As", "As", "As", "Ga", "Ga", "As", "Ga", "As", "Ga", "Al", "Al", "Al", "As", "As", "As", "As", "Al", "As", "As", "Ga", "As", "Ga", "As", "Ga", "Ga", "Al", "Al", "Al", "Al", "As", "As", "As", "As", "Ga", "As", "Ga", "As", "Ga", "As", "Ga", "As", "Al", "Al", "Al", "Al", "As", "As", "As", "As", "Ga", "As", "Ga", "As", "Ga", "As", "Ga", "As", "Al", "Al", "Al", "Al", "As", "As", "As", "As", "Ga", "As", "Ga", "As", "Ga", "As", "Ga", "As", "Al", "Al", "Al", "Al", "As", "As", "As", "As", "Ga", "As", "Ga", "As", "Ga", "As", "Ga", "As", "As", "As", "As", "As", "Al", "Al", "Al", "Al", "Ga", "Ga", "As", "As", "Ga", "Ga", "As", "As", "As", "As", "Al", "As", "Al", "Al", "Al", "As", "Ga", "Si", "As", "As", "As", "Ga", "Ga", "As", "Si", "Si", "Nb", "Nb", "Nb", "Nb", "Nb", "Nb", "Si", "Si", "Si", "Si", "Si", "Si", "Si", "Si", "Si", "Nb", "Nb", "Nb", "Si", "Si", "Si", "Si", "Si", "Si", "Si", "Si", "Si", "Nb", "Nb", "Nb", "Nb", "Nb", "Nb", "Si", "Si", "Si", "Si", "Si", "Si", "Si", "Si", "Si", "Nb", "Nb", "Nb", "Si", "Si", "Si", "Si", "Si", "Si", "Si", "Si", "Si", "Nb", "Nb", "Nb", "Nb", "Nb", "Nb", "Si", "Si", "Si", "Si", "Si", "Si", "Si", "Si", "Si"], "cartesian_positions_angstrom": [[5.069, 0.831, -18.408], [7.746, 8.36, -18.387], [2.415, 4.59, -18.362], [1.301, 2.326, -17.747], [6.168, 3.067, -17.732], [3.963, 9.946, -17.693], [0.827, 10.579, -17.673], [6.687, 6.141, -17.594], [3.491, 6.809, -17.556], [6.412, 10.294, -17.259], [3.744, 2.712, -17.147], [1.074, 6.439, -17.027], [5.28, 8.137, -16.297], [2.56, 0.506, -16.295], [7.994, 4.123, -16.274], [7.533, 1.177, -16.269], [2.238, 8.712, -16.232], [4.938, 4.896, -16.225], [2.469, 4.303, -15.662], [4.956, 1.038, -15.656], [7.798, 8.344, -15.612], [6.345, 10.405, -14.827], [6.053, 2.94, -14.648], [1.506, 2.257, -14.593], [3.828, 10.127, -14.505], [0.906, 10.487, -14.429], [5.965, 6.844, -14.107], [0.172, 5.631, -14.04], [2.06, 7.272, -13.915], [3.759, 5.578, -13.826], [6.009, 3.028, -12.133], [1.837, 2.868, -12.12], [6.064, 8.403, -12.076], [0.122, 9.835, -12.085], [4.069, 9.833, -12.051], [8.001, 4.386, -11.92], [3.886, 4.19, -11.88], [2.089, 8.448, -11.815], [6.052, 1.447, -10.201], [1.992, 1.401, -10.15], [4.044, 11.375, -10.126], [6.02, 7.083, -10.007], [8.033, 11.316, -10.106], [2.022, 7.042, -9.872], [4.012, 5.647, -9.914], [8.023, 5.69, -9.895], [6.035, 2.778, -8.076], [2.012, 2.791, -8.069], [6.005, 8.521, -8.023], [2.012, 8.555, -7.98], [4.02, 9.964, -8.072], [8.011, 9.933, -8.055], [8.031, 4.192, -7.986], [4.032, 4.182, -7.982], [8.029, 0.0, -6.022], [6.022, 7.089, -6.022], [8.029, 5.667, -6.022], [6.022, 1.422, -6.022], [4.015, 0.0, -6.022], [2.007, 7.089, -6.022], [4.015, 5.667, -6.022], [2.007, 1.422, -6.022], [6.022, 8.5, -4.015], [6.022, 2.833, -4.015], [2.007, 8.5, -4.015], [2.007, 2.833, -4.015], [8.029, 9.911, -4.015], [8.029, 4.245, -4.015], [4.015, 9.911, -4.015], [4.015, 4.245, -4.015], [8.029, 0.0, -2.007], [6.022, 7.089, -2.007], [8.029, 5.667, -2.007], [6.022, 1.422, -2.007], [4.015, 0.0, -2.007], [2.007, 7.089, -2.007], [4.015, 5.667, -2.007], [2.007, 1.422, -2.007], [6.022, 8.5, 0.0], [6.022, 2.833, 0.0], [2.007, 8.5, 0.0], [2.007, 2.833, 0.0], [8.029, 9.911, 0.0], [8.029, 4.245, 0.0], [4.015, 9.911, 0.0], [4.015, 4.245, 0.0], [8.029, 0.0, 2.007], [6.022, 7.089, 2.007], [8.029, 5.667, 2.007], [6.022, 1.422, 2.007], [4.015, 0.0, 2.007], [2.007, 7.089, 2.007], [4.015, 5.667, 2.007], [2.007, 1.422, 2.007], [6.022, 8.5, 4.015], [6.022, 2.833, 4.015], [2.007, 8.5, 4.015], [2.007, 2.833, 4.015], [8.029, 9.911, 4.015], [8.029, 4.245, 4.015], [4.015, 9.911, 4.015], [4.015, 4.245, 4.015], [8.029, 0.0, 6.022], [6.022, 7.089, 6.022], [8.029, 5.667, 6.022], [6.022, 1.422, 6.022], [4.015, 0.0, 6.022], [2.007, 7.089, 6.022], [4.015, 5.667, 6.022], [2.007, 1.422, 6.022], [4.018, 4.18, 7.984], [0.002, 4.195, 8.001], [8.008, 9.939, 8.063], [4.016, 9.969, 8.069], [2.007, 8.564, 7.981], [6.002, 8.535, 8.005], [2.005, 2.778, 8.068], [6.029, 2.78, 8.074], [0.004, 5.733, 9.884], [3.994, 5.663, 9.907], [2.023, 7.091, 9.9], [6.007, 7.079, 9.959], [4.042, 11.345, 10.151], [8.009, 11.279, 10.156], [1.975, 1.367, 10.134], [6.046, 1.443, 10.19], [3.878, 4.225, 11.874], [8.007, 4.433, 11.925], [2.04, 8.433, 11.911], [4.07, 9.803, 12.082], [1.861, 2.881, 12.053], [6.027, 8.355, 12.038], [5.992, 3.054, 12.083], [0.035, 9.795, 12.146], [3.694, 5.494, 13.927], [0.065, 5.632, 14.01], [1.911, 7.161, 13.976], [6.015, 6.804, 14.013], [1.532, 2.307, 14.48], [0.788, 10.36, 14.526], [4.084, 10.095, 14.554], [6.194, 2.747, 14.538], [6.465, 10.299, 15.507], [3.876, 2.614, 15.517], [5.066, 4.836, 16.084], [0.036, 4.073, 16.106], [7.671, 1.14, 16.133], [2.346, 8.679, 16.148], [5.364, 8.096, 16.156], [2.653, 0.446, 16.175], [7.882, 8.347, 16.761], [2.51, 4.601, 16.798], [5.168, 0.737, 16.868], [6.793, 6.174, 17.399], [3.632, 6.711, 17.419], [0.959, 10.472, 17.546], [4.034, 9.964, 17.569], [6.326, 2.928, 17.582], [1.376, 2.374, 17.596], [3.856, 2.668, 18.214], [1.185, 6.441, 18.206], [6.518, 10.215, 18.234], [2.268, 8.68, 18.854], [4.958, 4.938, 18.786], [7.613, 1.121, 18.869], [5.442, 7.95, 18.832], [0.087, 4.198, 18.835], [2.751, 0.416, 18.864], [5.182, 0.776, 19.51], [7.866, 8.324, 19.473], [2.528, 4.552, 19.464], [4.06, 9.893, 20.302], [6.74, 6.112, 20.277], [1.385, 2.341, 20.301], [0.956, 10.534, 20.306], [3.641, 6.757, 20.278], [6.317, 2.987, 20.297], [6.521, 10.21, 21.046], [1.174, 6.433, 21.02], [3.85, 2.664, 21.038], [2.707, 0.496, 21.718], [5.385, 8.042, 21.71], [0.038, 4.277, 21.714], [2.312, 8.591, 21.714], [4.992, 4.828, 21.715], [7.663, 1.047, 21.72], [5.186, 0.774, 22.373], [7.863, 8.322, 22.367], [2.514, 4.549, 22.37], [0.924, 10.572, 23.017], [3.603, 6.787, 23.017], [6.282, 3.022, 23.028], [4.095, 9.858, 23.018], [6.775, 6.076, 23.018], [1.423, 2.309, 23.029], [3.853, 2.664, 23.7], [6.523, 10.219, 23.684], [1.184, 6.431, 23.698], [2.718, 0.443, 24.448], [5.386, 7.998, 24.452], [0.051, 4.226, 24.466], [7.654, 1.1, 24.452], [2.301, 8.646, 24.451], [4.982, 4.872, 24.463], [5.183, 0.787, 25.206], [7.856, 8.313, 25.133], [2.52, 4.539, 25.253], [1.372, 2.384, 25.908], [4.035, 9.941, 25.88], [6.702, 6.152, 25.914], [0.977, 10.482, 25.886], [3.665, 6.689, 25.922], [6.346, 2.962, 25.926]]}, "structure_relaxed_in_r2scan": {"lattice_angstrom": [[8.029, 0.0, 0.0], [0.0, 11.333, 0.0], [1.478, -1.917, 44.929]], "species": ["Nb", "Nb", "Nb", "Si", "Si", "Si", "Si", "Si", "Si", "Si", "Si", "Si", "Nb", "Nb", "Nb", "Nb", "Nb", "Nb", "Si", "Si", "Ga", "As", "As", "As", "Ga", "Ga", "As", "Ga", "As", "Ga", "Al", "Al", "Al", "As", "As", "As", "As", "Al", "As", "As", "Ga", "As", "Ga", "As", "Ga", "Ga", "Al", "Al", "Al", "Al", "As", "As", "As", "As", "Ga", "As", "Ga", "As", "Ga", "As", "Ga", "As", "Al", "Al", "Al", "Al", "As", "As", "As", "As", "Ga", "As", "Ga", "As", "Ga", "As", "Ga", "As", "Al", "Al", "Al", "Al", "As", "As", "As", "As", "Ga", "As", "Ga", "As", "Ga", "As", "Ga", "As", "Al", "Al", "Al", "Al", "As", "As", "As", "As", "Ga", "As", "Ga", "As", "Ga", "As", "Ga", "As", "As", "As", "As", "As", "Al", "Al", "Al", "Al", "Ga", "Ga", "As", "As", "Ga", "Ga", "As", "As", "As", "As", "Al", "As", "Al", "Al", "Al", "As", "Ga", "Si", "As", "As", "As", "Ga", "Ga", "As", "Si", "Si", "Nb", "Nb", "Nb", "Nb", "Nb", "Nb", "Si", "Si", "Si", "Si", "Si", "Si", "Si", "Si", "Si", "Nb", "Nb", "Nb", "Si", "Si", "Si", "Si", "Si", "Si", "Si", "Si", "Si", "Nb", "Nb", "Nb", "Nb", "Nb", "Nb", "Si", "Si", "Si", "Si", "Si", "Si", "Si", "Si", "Si", "Nb", "Nb", "Nb", "Si", "Si", "Si", "Si", "Si", "Si", "Si", "Si", "Si", "Nb", "Nb", "Nb", "Nb", "Nb", "Nb", "Si", "Si", "Si", "Si", "Si", "Si", "Si", "Si", "Si"], "cartesian_positions_angstrom": [[5.064, 0.817, -18.397], [7.712, 8.348, -18.378], [2.397, 4.586, -18.402], [1.292, 2.331, -17.746], [6.15, 3.062, -17.733], [3.94, 9.923, -17.716], [0.807, 10.58, -17.685], [6.681, 6.104, -17.63], [3.466, 6.808, -17.575], [6.391, 10.281, -17.236], [3.724, 2.709, -17.155], [1.052, 6.422, -17.071], [5.228, 8.119, -16.273], [2.535, 0.481, -16.288], [7.968, 4.107, -16.27], [7.566, 1.17, -16.249], [2.219, 8.712, -16.251], [4.925, 4.916, -16.236], [2.464, 4.324, -15.68], [4.954, 1.042, -15.663], [7.779, 8.332, -15.566], [6.33, 10.441, -14.796], [6.018, 2.955, -14.666], [1.543, 2.3, -14.615], [3.804, 10.112, -14.471], [0.864, 10.527, -14.448], [6.022, 6.83, -14.092], [0.219, 5.59, -14.028], [2.048, 7.286, -13.906], [3.751, 5.594, -13.835], [6.016, 3.014, -12.141], [1.871, 2.878, -12.141], [6.093, 8.419, -12.078], [0.126, 9.858, -12.07], [4.087, 9.834, -12.024], [8.019, 4.368, -11.908], [3.911, 4.213, -11.875], [2.088, 8.467, -11.805], [6.053, 1.455, -10.185], [2.001, 1.407, -10.155], [4.048, 11.382, -10.115], [6.027, 7.086, -10.008], [8.036, 11.326, -10.104], [2.024, 7.04, -9.874], [4.022, 5.659, -9.917], [8.027, 5.69, -9.896], [6.037, 2.789, -8.073], [2.014, 2.796, -8.075], [6.011, 8.528, -8.024], [2.015, 8.556, -7.983], [4.022, 9.969, -8.067], [8.018, 9.943, -8.053], [8.034, 4.201, -7.981], [4.032, 4.194, -7.983], [8.029, 0.0, -6.022], [6.022, 7.089, -6.022], [8.029, 5.667, -6.022], [6.022, 1.422, -6.022], [4.015, 0.0, -6.022], [2.007, 7.089, -6.022], [4.015, 5.667, -6.022], [2.007, 1.422, -6.022], [6.022, 8.5, -4.015], [6.022, 2.833, -4.015], [2.007, 8.5, -4.015], [2.007, 2.833, -4.015], [8.029, 9.911, -4.015], [8.029, 4.245, -4.015], [4.015, 9.911, -4.015], [4.015, 4.245, -4.015], [8.029, 0.0, -2.007], [6.022, 7.089, -2.007], [8.029, 5.667, -2.007], [6.022, 1.422, -2.007], [4.015, 0.0, -2.007], [2.007, 7.089, -2.007], [4.015, 5.667, -2.007], [2.007, 1.422, -2.007], [6.022, 8.5, 0.0], [6.022, 2.833, 0.0], [2.007, 8.5, 0.0], [2.007, 2.833, 0.0], [8.029, 9.911, 0.0], [8.029, 4.245, 0.0], [4.015, 9.911, 0.0], [4.015, 4.245, 0.0], [8.029, 0.0, 2.007], [6.022, 7.089, 2.007], [8.029, 5.667, 2.007], [6.022, 1.422, 2.007], [4.015, 0.0, 2.007], [2.007, 7.089, 2.007], [4.015, 5.667, 2.007], [2.007, 1.422, 2.007], [6.022, 8.5, 4.015], [6.022, 2.833, 4.015], [2.007, 8.5, 4.015], [2.007, 2.833, 4.015], [8.029, 9.911, 4.015], [8.029, 4.245, 4.015], [4.015, 9.911, 4.015], [4.015, 4.245, 4.015], [8.029, 0.0, 6.022], [6.022, 7.089, 6.022], [8.029, 5.667, 6.022], [6.022, 1.422, 6.022], [4.015, 0.0, 6.022], [2.007, 7.089, 6.022], [4.015, 5.667, 6.022], [2.007, 1.422, 6.022], [4.019, 4.188, 7.982], [0.004, 4.208, 7.996], [8.009, 9.94, 8.059], [4.017, 9.977, 8.067], [2.011, 8.564, 7.987], [6.002, 8.536, 8.009], [2.001, 2.784, 8.07], [6.033, 2.788, 8.074], [0.007, 5.738, 9.89], [3.996, 5.667, 9.908], [2.028, 7.094, 9.91], [6.005, 7.076, 9.963], [4.043, 11.358, 10.144], [8.005, 11.274, 10.154], [1.967, 1.366, 10.122], [6.051, 1.444, 10.178], [3.89, 4.202, 11.846], [8.013, 4.435, 11.927], [2.055, 8.44, 11.927], [4.067, 9.849, 12.087], [1.866, 2.872, 12.051], [6.008, 8.383, 12.027], [6.005, 3.038, 12.091], [0.035, 9.798, 12.154], [3.679, 5.435, 13.91], [0.03, 5.653, 14.002], [1.924, 7.14, 13.984], [5.948, 6.805, 13.989], [1.528, 2.346, 14.478], [0.727, 10.31, 14.552], [4.122, 10.139, 14.563], [6.152, 2.683, 14.544], [6.463, 10.311, 15.521], [3.852, 2.631, 15.446], [5.09, 4.831, 16.108], [-0.027, 4.082, 16.088], [7.695, 1.139, 16.144], [2.396, 8.708, 16.14], [5.363, 8.103, 16.172], [2.624, 0.44, 16.188], [7.911, 8.342, 16.783], [2.482, 4.627, 16.787], [5.164, 0.719, 16.797], [6.8, 6.191, 17.414], [3.65, 6.701, 17.43], [0.968, 10.471, 17.557], [4.04, 9.997, 17.58], [6.337, 2.886, 17.583], [1.355, 2.413, 17.585], [3.851, 2.677, 18.154], [1.203, 6.456, 18.205], [6.522, 10.204, 18.235], [2.287, 8.696, 18.849], [4.969, 4.939, 18.787], [7.636, 1.111, 18.855], [5.44, 7.936, 18.813], [0.076, 4.218, 18.824], [2.742, 0.428, 18.855], [5.189, 0.781, 19.519], [7.875, 8.329, 19.51], [2.521, 4.549, 19.474], [4.069, 9.896, 20.305], [6.752, 6.114, 20.281], [1.392, 2.344, 20.302], [0.966, 10.54, 20.315], [3.636, 6.757, 20.279], [6.321, 2.99, 20.291], [6.531, 10.214, 21.038], [1.181, 6.441, 21.031], [3.857, 2.669, 21.03], [2.709, 0.501, 21.734], [5.384, 8.044, 21.724], [0.034, 4.276, 21.731], [2.328, 8.604, 21.736], [5.003, 4.83, 21.724], [7.68, 1.053, 21.734], [5.194, 0.775, 22.375], [7.87, 8.328, 22.378], [2.518, 4.552, 22.378], [0.935, 10.578, 23.041], [3.61, 6.794, 23.032], [6.292, 3.021, 23.034], [4.102, 9.858, 23.032], [6.775, 6.077, 23.028], [1.426, 2.311, 23.043], [3.86, 2.665, 23.703], [6.53, 10.218, 23.711], [1.181, 6.438, 23.716], [2.737, 0.45, 24.48], [5.396, 7.998, 24.472], [0.051, 4.236, 24.494], [7.661, 1.11, 24.478], [2.311, 8.645, 24.478], [4.986, 4.873, 24.487], [5.2, 0.787, 25.191], [7.865, 8.323, 25.15], [2.524, 4.545, 25.228], [1.384, 2.382, 25.933], [4.051, 9.93, 25.923], [6.694, 6.147, 25.969], [1.0, 10.499, 25.936], [3.672, 6.703, 25.955], [6.353, 2.971, 25.952]]}}], "notes_on_the_results": {"notes": ["the search could add or remove atoms at the chemical potentials given, as if from a reservoir, and the interface energy includes what that gained; had the two crystals been their only source, with pure elements left over or the alloy's proportions shifted, the same cells would give 1.67 J/m², or less if those elements reacted in turn"]}, "run_times": ["structure search with the learned potential PET-MAD, 3 runs (140 to 232 atoms): 868 to 1,101 s each on 16 vCPUs (AMD EPYC, Intel Xeon).", "r²SCAN relaxation in our DFT code (213 atoms): 418 s on 16 vCPUs (AMD EPYC).", "r²SCAN single point in our DFT code (213 atoms): 336 s on 60 vCPUs (Intel Xeon)."]}